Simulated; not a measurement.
{"formula": "SrAg2TiS4", "space_group": "I222", "property": "Raman spectrum", "method": {"name": "harmonic modes at Γ, from force constants, Born charges and Raman tensors by perturbation theory in r²SCAN, with Placzek's formula for a powder's areas at 532 nm and 300 K, off resonance", "program": "The DFT code, with our own scripts for the modes, their symmetries and their areas", "known_error": "In our tests on 40 insulators, half of 110 measured Raman lines were met within 1.4%, and nine in ten within 7%."}, "notes": ["Strongest means of largest area. Widths aren't calculated, and a narrow line may stand taller.", "Only a few kinds of bond are examined in naming a mode's motion, so it may also stretch others.", "Stability away from Γ wasn't calculated.", "The remaining notes are on the crystal's structure and ground state.", "r²SCAN puts Cu's and Ag's filled d levels too high, so such a compound's gap is typically 0.6 to 1.1 eV too narrow, and can close."], "caution": "Some of these results are doubtful; see the notes after them.", "structure": {"cell": {"a": 6.631, "b": 7.078, "c": 7.799}, "sites": [["Ag", "4i", 0, 0, 0.3118], ["Sr", "2b", 0.5, 0, 0], ["Ti", "2d", 0, 0.5, 0], ["S", "8k", 0.1899, 0.3065, 0.1687]], "relaxed_in": "r²SCAN", "starting_structure": "a calculated one from the Alexandria database"}, "values": {"lines_allowed_by_symmetry": 21, "strongest_line_cm-1": null, "strongest_line_percent_of_area": null, "strongest_line_efficiency_1e-9_per_cm_per_sr": null, "total_efficiency_1e-9_per_cm_per_sr": null, "lines": [{"frequency_cm-1": 47, "symmetry": "B1", "area_percent_of_strongest": null, "kinetic_energy_and_motion": "Ag 55%, S 20%, Sr 19%"}, {"frequency_cm-1": 50, "symmetry": "B3", "area_percent_of_strongest": null, "kinetic_energy_and_motion": "Ag 67%, Sr 20%"}, {"frequency_cm-1": 65, "symmetry": "B2", "area_percent_of_strongest": null, "kinetic_energy_and_motion": "Ag 52%, Sr 32%"}, {"frequency_cm-1": 67, "symmetry": "B3", "area_percent_of_strongest": null, "kinetic_energy_and_motion": "Sr 51%, Ag 31%"}, {"frequency_cm-1": 72, "symmetry": "A", "area_percent_of_strongest": null, "kinetic_energy_and_motion": "Ag 100%"}, {"frequency_cm-1": 80, "symmetry": "B2", "area_percent_of_strongest": null, "kinetic_energy_and_motion": "Ag 48%, Sr 33%, S 15%"}, {"frequency_cm-1": 98, "symmetry": "B2", "area_percent_of_strongest": null, "kinetic_energy_and_motion": "Ag 35%, S 31%, Ti 22%"}, {"frequency_cm-1": 112, "symmetry": "B3", "area_percent_of_strongest": null, "kinetic_energy_and_motion": "S 62%, Ag 17%"}, {"frequency_cm-1": 122, "symmetry": "B1", "area_percent_of_strongest": null, "kinetic_energy_and_motion": "Sr 63%, S 30%"}, {"frequency_cm-1": 140, "symmetry": "B2", "area_percent_of_strongest": null, "kinetic_energy_and_motion": "S 85%"}, {"frequency_cm-1": 141, "symmetry": "A", "area_percent_of_strongest": null, "kinetic_energy_and_motion": "S 100%"}, {"frequency_cm-1": 142, "symmetry": "B3", "area_percent_of_strongest": null, "kinetic_energy_and_motion": "S 55%, Ti 24%, Ag 21%"}, {"frequency_cm-1": 196, "symmetry": "B1", "area_percent_of_strongest": null, "kinetic_energy_and_motion": "S 76%, Ti 24%"}, {"frequency_cm-1": 217, "symmetry": "A", "area_percent_of_strongest": null, "kinetic_energy_and_motion": "S 100%"}, {"frequency_cm-1": 252, "symmetry": "B1", "area_percent_of_strongest": null, "kinetic_energy_and_motion": "S 100%"}, {"frequency_cm-1": 270, "symmetry": "B3", "area_percent_of_strongest": null, "kinetic_energy_and_motion": "S 79%, Ag 19%"}, {"frequency_cm-1": 277, "symmetry": "B2", "area_percent_of_strongest": null, "kinetic_energy_and_motion": "S 78%, Ag 18%"}, {"frequency_cm-1": 361, "symmetry": "A", "area_percent_of_strongest": null, "kinetic_energy_and_motion": "S 100%; stretches Ti–S"}, {"frequency_cm-1": 386, "symmetry": "B1", "area_percent_of_strongest": null, "kinetic_energy_and_motion": "Ti 53%, S 47%; stretches Ti–S"}, {"frequency_cm-1": 398, "symmetry": "B3", "area_percent_of_strongest": null, "kinetic_energy_and_motion": "S 56%, Ti 44%; stretches Ti–S"}, {"frequency_cm-1": 407, "symmetry": "B2", "area_percent_of_strongest": null, "kinetic_energy_and_motion": "Ti 50%, S 50%; stretches Ti–S"}], "optical_modes_by_where_symmetry_allows_them": {"Raman": "4A", "Raman and infrared": "5B1 + 6B2 + 6B3"}, "mean_electronic_permittivity": 8.17}, "ground_state": {"method": "r²SCAN", "program": "dft", "energy_above_hull_meV_per_atom": 17, "magnetic_order": "none"}, "notes_on_the_results": {"notes": ["In r²SCAN the least direct gap is only 0.37 eV, under our limit of 0.7 eV, below which a response of third order depends strongly on the gap, and may not be converged. So the lines' areas are unsettled, and nothing that rests on them counts as a value.", "Its lines under 50 cm⁻¹ aren't counted among the strongest, in the shares or in the efficiencies. They lie close to the laser's own line, and their areas go nearly as the inverse square of an unsure frequency. As calculated, and in percent of the strongest line above 50 cm⁻¹, the area is 4 at 47 cm⁻¹.", "By the unsettled areas, the line of largest area above 50 cm⁻¹, at 361 cm⁻¹ and of symmetry A, has an efficiency of 38766 × 10⁻⁹ per cm and steradian, and 68% of the area of all the transverse lines above 50 cm⁻¹. Together, they have 56600 × 10⁻⁹ per cm and steradian.", "In the vibration at 361 cm⁻¹, with the largest move of an atom taken as 0.1 Å, the first-order changes of length include +0.10 Å for Ti–S (2.28 Å long), −0.04 to −0.02 Å for Ag–S (2.48 to 2.75 Å long, and changing most at 2.75) and −0.05 to 0.00 Å for Sr–S (3.18 to 3.27 Å long, and changing most at 3.27).", "With a least direct gap of only 0.37 eV in r²SCAN, the Raman strengths are rough, and in our test a gap of 1.2 eV gave ZnO the wrong strongest line. They grow fast as a gap narrows, so any error in the gap shows in them, and a laser of 2.33 eV that is near the real gap, or above it, gives other strengths, by resonance.", "Polar modes are given at their transverse frequencies, with only the Raman area that is scattered within about 15 cm⁻¹ of those. Their longitudinal and oblique waves scatter at other frequencies, up to 440 cm⁻¹, and are left out of the lines, the total and the shares."]}, "run_times": {"this_property": ["r²SCAN DFPT Γ-point phonons, permittivity and Born charges with their ground state (8 atoms, 6×6×6 k-mesh, further k-points of its own for the field's response): 77 s on 16 vCPUs (AMD EPYC).", "r²SCAN DFPT Raman tensors and χ⁽²⁾ with their ground state (8 atoms, 4×4×4 k-mesh, 7×7×7 k-mesh for the density and further k-points of its own for the field's response): 4.4 min on 16 vCPUs (Intel Xeon).", "Together these used 91 vCPU-minutes."]}}